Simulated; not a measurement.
{"formula": "K2CaCdSb2", "space_group": "P-4m2", "property": "spin–orbit splittings at the band edges", "method": {"name": "r²SCAN with spin–orbit coupling", "program": "dft", "known_error": "In our tests on 11 semiconductors with no atom heavier than tellurium, r²SCAN's split-off energies were typically 5% under the measured ones (in Carrier and Wei, arXiv:cond-mat/0403409), while its gaps are usually too narrow, and its spin splittings have had only one test against measurement (Sakano et al., arXiv:1205.3005)."}, "notes": ["The bands, and so the gap, were made self-consistent with spin–orbit coupling, with no atom moved.", "The remaining notes are on the crystal's structure and ground state.", "Without spin–orbit coupling, a narrow gap in r²SCAN+rVV10 of a compound of Sb, Te, Hg or Tl can be too wide as well as too narrow.", "With spin–orbit coupling a gap in r²SCAN+rVV10 is usually too narrow, so it needn't be nearer the real one than the gap without."], "caution": "Some of these results are doubtful; see the notes after them.", "values": {"r²SCAN_gap_without_the_coupling_eV": 1.17, "r²SCAN_gap_with_the_coupling_eV": 1.01, "valence_top_at": "Z", "conduction_bottom_at": "Γ", "valence_spin_splitting_meV": 0, "valence_spin_splitting_coefficient_α_eV_Å": "under 0.05", "conduction_spin_splitting_meV": 0, "conduction_spin_splitting_coefficient_α_eV_Å": 0.22}, "structure": {"cell": {"a": 4.954, "c": 8.315}, "sites": [["K", "2g", 0, 0.5, 0.354], ["Ca", "1a", 0, 0, 0], ["Cd", "1b", 0.5, 0.5, 0], ["Sb", "2g", 0, 0.5, 0.7866]], "relaxed_in": "r²SCAN+rVV10", "starting_structure": "a calculated one from the Open Quantum Materials Database"}, "ground_state": {"method": "r²SCAN+rVV10", "program": "dft", "energy_above_hull_meV_per_atom": 0, "magnetic_order": "none"}, "notes_on_the_results": {"notes": ["Without the coupling, the valence edge at Γ has three levels within 315 meV. With it, the second pair of levels there lies 175 meV lower than the first, and the third 656 meV lower. The closest fit to one threefold level has a split-off energy of 494 meV. That doesn't count as a value, since levels so far apart may be unrelated, and fit by chance.", "Without the coupling, the conduction edge isn't a threefold level that lies clear of the other bands, so it gets no split-off energy.", "Spins at the valence edge: the band's two branches lie within 1 meV of each other. Near Z they have no splitting that is linear in k, or one with a coefficient under 0.05 eV Å. The fit gives about 0.027, which is too small to be resolved here.", "Spins at the conduction edge: the band's two branches lie within 1 meV of each other. Near Γ they part by 2αk, with a linear coefficient α of 0.22 eV Å across [0 0 1] and next to nothing along it. The spins turn the opposite way to k as k goes round the point, in Dresselhaus's pattern. Their component along any one axis makes up at most 50% of their squared length, with each direction of k weighted by its splitting squared. Rashba's pattern makes up 0% of the spins' squared length, with the same weights."]}, "run_times": {"this_property": ["r²SCAN single point, 2 runs (6 atoms): 4 s (75 k-points) and 7 s (192 k-points) on 4 vCPUs (AMD EPYC).", "r²SCAN single point with band energies, 2 runs (6 atoms, 75 k-points): 5 s (bands at 13 k-points) and 10 s (bands at 58 k-points) on 4 vCPUs (AMD EPYC).", "r²SCAN+SOC single point with band energies (6 atoms, 75 k-points, with a search for the band edges over many further k-points): 20 s on 16 vCPUs (AMD EPYC).", "Together these used 7.1 vCPU-minutes."]}}